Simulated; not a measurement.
{"formula": "Ba3Ga3N5", "space_group": "P-1", "property": "elastic stiffness", "method": {"name": "r²SCAN, from the stresses under strains of about 1% with the atoms relaxed, at 0 K", "program": "dft", "known_error": "In our tests of r²SCAN on semiconductors and insulators without moments, the bulk modulus was typically 6% from the measured one (167 crystals), and the shear modulus 4%, mostly too high (57)."}, "notes": ["The constants are the independent ones, in Voigt's notation, with x along a and y in the plane of a and b.", "The first three moduli are a polycrystal's, as Hill's means of Reuss's and Voigt's bounds, and they give the sound speeds and the Debye temperature. The hydrostatic bulk modulus is a single crystal's, in the limit of zero pressure. The minimum conductivity is Cahill's estimate of what vibrations alone would carry in the same solid fully disordered, at high temperature, and isn't the crystal's.", "An elastically stable crystal can still have unstable vibrations.", "The remaining notes are on the crystal's structure and ground state.", "The gap in r²SCAN is typically 20 to 30% too narrow, by our tests."], "values": {"bulk_modulus_GPa": 93.1, "shear_modulus_GPa": 38.8, "young_modulus_GPa": 102, "poisson_ratio": 0.32, "elastically_stable": true, "elastic_constants_GPa": {"C11": 150, "C12": 61.4, "C13": 54.3, "C22": 155, "C23": 78.4, "C33": 148, "C44": 54.5, "C55": 39.8, "C66": 30.9, "C14": -9.8, "C15": 7.8, "C16": -3.5, "C24": -0.8, "C25": 2.3, "C26": 12.3, "C34": 7.5, "C35": -15.3, "C36": -0.8, "C45": 2.5, "C46": -11.9, "C56": -6.0}, "density_g_per_cm3": 6.15, "hydrostatic_bulk_modulus_GPa": 92.8, "bulk_modulus_bounds_GPa": [92.8, 93.5], "shear_modulus_bounds_GPa": [35.3, 42.3], "universal_anisotropy_index": 0.99, "bulk_over_shear_modulus": 2.4, "young_moduli_along_x_y_z_GPa": [113, 96.7, 93.0], "linear_compressibilities_along_x_y_z_per_TPa": [4.1, 3.0, 3.68], "longitudinal_sound_speed_km_per_s": 4.85, "transverse_sound_speed_km_per_s": 2.51, "mean_sound_speed_km_per_s": 2.81, "debye_temperature_K": 326, "minimum_lattice_thermal_conductivity_W_per_m_K": 0.83}, "measured": ["Measured on Ba3Ga3N5 (monoclinic, C2/c): density 6.004 g/cm³ (calculated from X-ray cell)."], "structure": {"cell": {"a": 6.045, "b": 7.589, "c": 8.92, "alpha": 108.66, "beta": 101.88, "gamma": 95.68}, "sites": [["Ba", "2i", 0.1565, 0.1618, 0.211], ["Ba", "2i", 0.1702, 0.3592, 0.8756], ["Ba", "2i", 0.3155, 0.9182, 0.6095], ["Ga", "2i", 0.207, 0.466, 0.5742], ["Ga", "2i", 0.3887, 0.6137, 0.287], ["Ga", "2i", 0.4122, 0.8184, 0.9765], ["N", "2i", 0.123, 0.5503, 0.3868], ["N", "2i", 0.2755, 0.722, 0.1225], ["N", "2i", 0.2763, 0.0221, 0.9175], ["N", "2i", 0.3325, 0.2331, 0.5395], ["N", "2i", 0.4443, 0.611, 0.7782]], "relaxed_in": "r²SCAN", "starting_structure": "a guess, made by putting other elements into another crystal's structure, and relaxing or resizing it with learned potentials"}, "ground_state": {"method": "r²SCAN", "program": "dft", "energy_above_hull_meV_per_atom": 26, "magnetic_order": "none"}, "notes_on_the_results": {"notes": ["The remaining notes are on the crystal's structure and ground state.", "Another structure of this formula, a measured one (COD 4001634) in space group C2/c, lies 18 meV per atom below the crystal."]}, "run_times": {"this_property": ["r²SCAN relaxation in a fixed cell for the elastic constants, 13 runs (22 atoms, 60 k-points): from 12 s (3 steps) to 61 s (5 steps) on 16 vCPUs, summing to 5.8 min."]}}